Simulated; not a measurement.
{"formula": "KAlO2", "space_group": "Fd-3m", "property": "effective masses", "method": {"name": "r²SCAN without spin–orbit coupling or phonons, as the bare bands' conductivity masses, averaged over each edge's carriers at 300 K", "program": "The DFT code and BoltzTraP2 26.3.1", "known_error": "In our tests against HSE06 with spin–orbit coupling, r²SCAN's mean masses were 8% off for the electrons of 12 semiconductors and 13% off for the holes of nine, which were mostly too light."}, "notes": ["The distance to the next band is the least at one k-point, among the states within 0.1 eV of the edge.", "The remaining notes are on the crystal's structure and ground state.", "A real form can lie above another if it is made at high pressure or temperature. DFT can also misrank two forms, as r²SCAN puts rutile above anatase, and hcp Co above bcc.", "The gap in r²SCAN is typically 20 to 30% too narrow, by our tests."], "caution": "The crystal's structure or ground state is in some doubt; see the notes after the results.", "values": {"electron_mass_mₑ": 0.46, "electron_density_of_states_mass_mₑ": 0.45, "effective_density_of_conduction_states_at_300_K_per_cm3": 7.6e+18, "conduction_bottom_at": "Γ", "distance_to_the_next_conduction_band_eV": 3.2, "hole_mass_mₑ": 2.0, "hole_density_of_states_mass_mₑ": 11, "effective_density_of_valence_states_at_300_K_per_cm3": 9.2e+20, "valence_top_at": "L", "distance_to_the_next_valence_band_eV": 0.0}, "structure": {"origin_choice": 2, "cell": {"a": 7.981}, "sites": [["K", "8a", 0.125, 0.125, 0.125], ["Al", "8b", 0.375, 0.375, 0.375], ["O", "16d", 0.5, 0.5, 0.5]], "relaxed_in": "r²SCAN", "starting_structure": "a calculated one from the Materials Project"}, "ground_state": {"method": "r²SCAN", "program": "dft", "energy_above_hull_meV_per_atom": 80, "magnetic_order": "none"}, "notes_on_the_results": {"notes": ["The valence band comes within 0.02 eV of its top at Γ too.", "The remaining notes are on the crystal's structure and ground state.", "The crystal lies 80 meV per atom above another structure of this formula, a measured one (COD 2105200) in space group Pbca."]}, "run_times": {"this_property": ["r²SCAN single point with band energies, 4 runs (8 atoms, 4×4×4 k-mesh): from 5 s (bands at 19 k-points) to 9 s (bands at 189 k-points) on 4 vCPUs (AMD EPYC), summing to 29 s.", "r²SCAN single point with band energies, 2 runs (8 atoms, 4×4×4 k-mesh, bands at 320 k-points): 5 to 8 s each on 16 vCPUs (AMD EPYC).", "BoltzTraP2, band interpolation and Boltzmann transport (8 atoms, 4 bands, 322 irreducible k-points): 20 s on 4 vCPUs (AMD EPYC).", "Together these used 6.7 vCPU-minutes."]}}